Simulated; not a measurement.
{"formula": "LaAuZn3", "space_group": "Cmcm", "property": "relaxed structure and formation energy", "method": {"name": "r²SCAN", "program": "our DFT code", "known_error": "On alloys and other crystals with few anions or none in our tests, it missed measured formation enthalpies by 0.05 eV per atom and volumes by 1.5% on average. Its competing phases and elements may have used one too. Put on one zero, their energies agreed within 0.13 meV per atom in nine of ten, but about one magnetic run in fifty ended in another state."}, "notes": ["The values with spin–orbit coupling rest on a further run, with no atom moved. All the others leave it out. In our tests on six compounds, our DFT code and VASP differed by 0.01 eV per atom on average in the coupling's effect on the formation energy.", "The hull is built from a list of measured and predicted phases of these elements, in the same method. Most of those were relaxed by a learned potential and then loosely by DFT, which in a few left the potential's cell as it was.", "In our tests the cohesive energies of 22 transition metals missed by 0.4 eV per atom on average, and a compound carries its elements' errors in proportion.", "The states at the Fermi level are averaged over about 0.1 eV.", "A label such as Zn1 counts that element's sites, in the structure's order.", "The formation energy is relative to double hcp La, fcc Au and hcp Zn.", "Our list of phases has no other structure of this formula, so none was compared."], "structure": {"cell": {"a": 6.354, "b": 10.518, "c": 5.97}, "sites": [["La", "4c", 0, 0.2682, 0.25], ["Au", "4c", 0, 0.6113, 0.25], ["Zn", "4c", 0, 0.8543, 0.25], ["Zn", "8e", 0.2125, 0, 0]], "relaxed_in": "r²SCAN", "before_relaxation": {"source": "a calculated one from the Alexandria database", "space_group": "Cmcm", "cell": {"a": 5.968, "b": 11.442, "c": 6.049}, "sites": [["La", "4c", 0, 0.25, 0.25], ["Au", "4c", 0, 0.6451, 0.25], ["Zn", "4c", 0, 0.8737, 0.25], ["Zn", "8e", 0.2526, 0, 0]]}}, "values": {"formation_energy_eV_per_atom": -0.505, "energy_above_hull_meV_per_atom": 11, "cohesive_energy_eV_per_atom": 2.86, "band_gap_eV": 0.0, "states_at_fermi_level_per_eV_per_atom": 0.79, "unenhanced_sommerfeld_coefficient_mJ_per_K2_per_mol_of_atoms": 1.87, "density_g_per_cm3": 8.86, "volume_Å3_per_atom": 19.95, "magnetic_order": "none", "formation_energy_with_spin_orbit_eV_per_atom": -0.517, "band_gap_with_spin_orbit_eV": 0.0, "states_at_fermi_level_with_spin_orbit_per_eV_per_atom": 0.77, "dimensions_of_bonding": 3, "is_polar": false, "nearest_neighbours_Å": {"Zn–Zn": 2.53, "Au–Zn": 2.56, "La–Au": 3.24}, "neighbours": {"La": "5 Au (2 at 3.24, 2 at 3.58 and 1 at 3.61 Å) and 12 Zn at 3.25 to 3.47 Å", "Au": "5 Zn (1 at 2.56 and 4 at 2.63 Å) and 5 La (2 at 3.24, 2 at 3.58 and 1 at 3.61 Å)", "Zn1": "4 Zn at 2.53 Å, 1 Au at 2.56 Å and 4 La (2 at 3.25 and 2 at 3.30 Å)", "Zn2": "5 Zn (2 at 2.53, 1 at 2.70 and 2 at 2.99 Å), 2 Au at 2.63 Å and 4 La (2 at 3.39 and 2 at 3.47 Å)"}, "shortest_distances_of_other_pairs_Å": {"Au–Au": 3.79}, "lowest_mixture_of_other_formulas": [{"formula": "La3Zn22", "space_group": "I4_1/amd", "share_of_atoms": 0.509, "formation_energy_eV_per_atom": -0.314, "structure_is_from": "the Materials Project"}, {"formula": "La3Au4Zn2", "space_group": "C2/m", "share_of_atoms": 0.283, "formation_energy_eV_per_atom": -0.798, "structure_is_from": "OQMD"}, {"formula": "La3Au5Zn6", "space_group": "Immm", "share_of_atoms": 0.207, "formation_energy_eV_per_atom": -0.622, "structure_is_by_analogy": true}], "energy_above_that_mixture_meV_per_atom": 11}, "notes_on_the_results": {"notes": ["DFT reaches this structure both by itself and after a learned potential has taken the relaxation's first steps. No distortion of lower symmetry was looked for, except any that an order of spins or orbitals brings, so the crystal may be unstable against one.", "The relaxed crystal is itself among the listed phases, one from Alexandria.", "No lower state came from starting with parallel or opposed spins."]}, "run_times": {"relaxation_and_ground_state": ["The learned potential PET-MAD, first guess at the structure, which DFT may not use (10 atoms): 9 s on 4 vCPUs (Intel Xeon).", "Our DFT code, r²SCAN single point, 9 runs (10 atoms): from 12 s (192 k-points, light settings) to 54 s (180 k-points, spin-polarised, light settings) on 4 vCPUs, summing to 3.8 min.", "Our DFT code, r²SCAN single point, 4 runs (20 atoms, spin-polarised, light settings): from 18 s to 26 s (both of those: 90 k-points) on 16 vCPUs (AMD EPYC), summing to 84 s.", "Our DFT code, r²SCAN relaxation, 3 runs (10 atoms): from 10 s (192 k-points, 4 steps) to 18 s (200 k-points, 8 steps) on 16 vCPUs (AMD EPYC), summing to 42 s.", "Our DFT code, r²SCAN relaxation (10 atoms, 96 k-points, 4 steps): 16 s on 4 vCPUs (AMD EPYC).", "Our DFT code, r²SCAN single point with band energies (10 atoms, 240 k-points, bands at 211 k-points): 15 s on 16 vCPUs (AMD EPYC).", "Our DFT code, r²SCAN single point with density of states (10 atoms, 90 k-points, 720-point k-mesh for the density of states): 11 s on 16 vCPUs (AMD EPYC).", "Our DFT code, r²SCAN+SOC single point with density of states (10 atoms, 90 k-points, 720-point k-mesh for the density of states): 25 s on 16 vCPUs (AMD EPYC).", "Together these used 64 vCPU-minutes."]}}